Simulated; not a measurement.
{"formula": "PbTe", "space_group": "Fm-3m", "property": "Bader charges", "method": {"name": "r²SCAN+rVV10, with Bader's analysis of the density", "program": "our DFT code", "known_error": "In our tests on over 100 crystals, our DFT code's and VASP's mean charges of an element differed by 0.01 e in the median, and by about 0.3 e at most, in perchlorates, where our DFT code's match a calculation with all the electrons."}, "notes": ["A Bader charge is not an oxidation state: in a salt it's usually smaller, and in an alloy it also counts how the atoms share the space.", "Our own script averages the atoms' charges, and gives any maximum of the density on a bond between two like atoms of a non-metal or metalloid to those atoms.", "The values leave out spin–orbit coupling.", "The remaining notes are on the crystal's structure and ground state.", "The ground state's two gaps alone don't show whether spin–orbit coupling has inverted the bands.", "Without spin–orbit coupling, the gap in r²SCAN+rVV10 of a compound of Pb, Bi or Po can be far wider than the real one, as it is in PbTe and Bi₂Te₃.", "With spin–orbit coupling a gap in r²SCAN+rVV10 is usually too narrow, unless the bands are inverted, so it needn't be nearer the real one than the gap without."], "caution": "The crystal's structure or ground state is in some doubt; see the notes after the results.", "structure": {"cell": {"a": 6.492}, "sites": [["Pb", "4a", 0, 0, 0], ["Te", "4b", 0.5, 0.5, 0.5]], "relaxed_in": "r²SCAN+rVV10", "starting_structure": "a calculated one from the Materials Project"}, "values": {"mean_charges_e": {"Pb": 0.77, "Te": -0.77}, "mean_basin_volumes_Å3": {"Pb": 27.7, "Te": 40.7}}, "ground_state": {"method": "r²SCAN+rVV10", "program": "our DFT code", "energy_above_hull_meV_per_atom": 0, "magnetic_order": "none"}, "notes_on_the_results": {"notes": ["The remaining notes are on the crystal's structure and ground state.", "The crystal's relaxation moved far from the starting structure.", "The crystal's relaxation began in space group Pnma with 8 atoms in the primitive cell, and ended within 0.03 Å of the higher symmetry of space group Fm-3m."]}, "run_times": {"this_property": ["Our DFT code, r²SCAN+rVV10 single point with Bader charges (2 atoms, 8×8×8 k-mesh): 4 s on 4 vCPUs (AMD EPYC)."]}}